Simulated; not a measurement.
{"formula": "C14H14Cu2I2N4", "space_group": "P-1", "property": "band gap", "method": {"name": "HSE06, without phonons or spin–orbit coupling, but for the values that name the coupling", "program": "dft", "known_error": "In our tests on 80 compounds of Cu or Ag, HSE06 missed the measured gap by 0.35 eV on average, and was usually too narrow."}, "notes": ["HSE06's band edges were sought on its k-mesh, at points where the ground state's bands lie at or near their edges, and where its own levels pointed to a narrower gap. So a place that symmetry doesn't fix is usually taken from those bands, and is only rough.", "The change that spin–orbit coupling makes to the gap is from HSE06 made self-consistent with it.", "Coordinates of k are in the reciprocal axes of the conventional cell.", "The remaining notes are on the crystal's structure and ground state.", "r²SCAN binds monovalent Cu in halides too weakly against divalent Cu and the metal, by 0.3 to 0.5 eV for each Cu atom in our tests against measurement. So it makes the real CuCl, CuBr and CuI unstable, and halides with less Cu too stable."], "values": {"band_gap_eV": 2.31, "gap_type": "indirect", "valence_top_at": "zone-boundary point k = (0.5, 0, 0)", "conduction_bottom_at": "near k = (0.11, −0.17, 0.39)", "least_direct_gap_eV": 2.41, "least_direct_gap_at": "zone-boundary point k = (0.5, 0, 0)", "band_gap_with_spin_orbit_eV": 2.24, "least_direct_gap_with_spin_orbit_eV": 2.34}, "structure": {"cell": {"a": 7.659, "b": 8.025, "c": 8.108, "alpha": 117.74, "beta": 89.98, "gamma": 109.75}, "sites": [["Cu", "2i", 0.1635, 0.397, 0.3694], ["C", "2i", 0.0423, 0.0198, 0.9226], ["C", "2i", 0.1561, 0.0117, 0.3183], ["C", "2i", 0.3165, 0.0589, 0.6138], ["C", "2i", 0.3119, 0.1197, 0.4789], ["C", "2i", 0.3869, 0.6605, 0.2271], ["C", "2i", 0.4676, 0.1754, 0.7657], ["C", "2i", 0.4669, 0.283, 0.4939], ["N", "2i", 0.099, 0.1061, 0.2519], ["N", "2i", 0.3831, 0.611, 0.3651], ["H", "2i", 0.0881, 0.182, 0.9673], ["H", "2i", 0.0874, 0.8461, 0.2553], ["H", "2i", 0.1635, 0.9744, 0.8992], ["H", "2i", 0.204, 0.9239, 0.5989], ["H", "2i", 0.2656, 0.5695, 0.1119], ["H", "2i", 0.477, 0.1387, 0.8774], ["H", "2i", 0.4749, 0.3228, 0.3825], ["I", "2i", 0.1418, 0.5501, 0.7432]], "relaxed_in": "r²SCAN+rVV10", "starting_structure": "a measured one from the Crystallography Open Database"}, "ground_state": {"method": "r²SCAN+rVV10", "program": "dft", "energy_above_hull_meV_per_atom": 225, "band_gap_eV": 1.27, "band_gap_with_spin_orbit_eV": 1.25, "magnetic_order": "none"}, "run_times": {"this_property": ["HSE06 single point with band energies (36 atoms, 48 k-points, bands at 6 k-points): 69 s on 32 vCPUs (AMD EPYC).", "HSE06 single point with band energies (36 atoms, 8 k-points, bands at 1 k-point): 22 s on 16 vCPUs (AMD EPYC).", "HSE06+SOC single point with band energies (36 atoms, 8 k-points, bands at 1 k-point): 97 s on 32 vCPUs (AMD EPYC).", "Together these used 94 vCPU-minutes."]}}